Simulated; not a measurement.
{"formula": "RhP2", "space_group": "P2_1/c", "property": "point defect", "of": {"defect": "O on P's site", "site": ["P", "4e", 0.3398, 0.6198, 0.1335]}, "method": {"name": "DD-RSH-CAM supercell at one k-point, with the atoms held where r²SCAN left them after a search in PBEsol, and corrected for its size", "program": "VASP 6.6.1, with our DFT code for the band gap and the permittivities, our DFT code for the step to the valence-band top, our DFT code for the search for higher spins, and pydefect 0.10.1 for the correction", "known_error": "Seventeen donors' levels were 0.19 eV from measured ones on average, but the six deeper than 0.1 eV were 0.4 off and the worst 1.7. Any check of this hybrid's levels against measurement, here or in the notes, used r²SCAN's step from the supercell's highest filled level to the valence-band top. None was repeated with the hybrid's own step, which is used here. That step is calculated in our DFT code, and is taken to be the same in VASP."}, "notes": ["Only the nearest neighbours are listed, so longer bonds may be left out."], "caution": "Some of these results are doubtful; see the notes after them.", "structure": {"cell": {"a": 5.766, "b": 5.81, "c": 5.858, "beta": 112.47}, "sites": [["Rh", "4e", 0.2278, 0.0016, 0.2105], ["P", "4e", 0.1656, 0.1226, 0.813], ["P", "4e", 0.3398, 0.6198, 0.1335]], "relaxed_in": "r²SCAN", "starting_structure": "a calculated one from the Materials Project"}, "values": {"host_band_gap_eV": 0.56, "stable_charges": null, "transition_levels": [{"charges": "+1/0", "above_valence_band_eV": 0.19, "below_conduction_band_eV": 0.36}]}, "ground_state": {"method": "r²SCAN", "program": "our DFT code", "energy_above_hull_meV_per_atom": 0, "magnetic_order": "none"}, "notes_on_the_results": {"notes": ["Charges from +1 to −3 were calculated, in a supercell of 72 atoms whose images lie 10.9 Å apart. There, at one mean-value k-point, away from Γ, VASP relaxed 18 defect structures with PBEsol, and then, with r²SCAN, the best at each charge that the defect held. A relaxation stops, often at its first step in the second functional, once it is predicted to gain under 4 meV more in the first or 8 meV in the second, and that gain is counted. One that runs out of steps may have up to 50 meV left. The size correction (after Kumagai and Oba) uses a static permittivity of 24 to 27 by axis. Of two sites it is on the one that is lowest at a charge of +1, by 0.32 eV in PBEsol. Its other charges were started only there, and on another site its levels may differ.", "VASP then ran DD-RSH-CAM on three of the defect's structures and on the perfect cell, with the atoms held. Those are the states that were stable in r²SCAN or might become so, and the hybrid hasn't tested any other charge. The valence-band top is the perfect cell's highest level, moved by DD-RSH-CAM's own step from its k-point to the true top, and the gap of 0.6 eV is DD-RSH-CAM's by our DFT code. The step from the perfect cell's highest filled level to the valence-band top is 0.23 eV, by two DD-RSH-CAM runs in our DFT code on r²SCAN's structures: the perfect supercell at its one k-point, and the crystal's own cell on a k-mesh. Having only one k-point shifts that level, usually downwards through the exact exchange, and counting the step from it cancels that error. DD-RSH-CAM's share of exact exchange falls from 100% at short range to 5% at long range, which is the inverse of the crystal's electronic permittivity, and is half way between at 0.3 Å. Where a band edge is made of d levels whose shell isn't full, DD-RSH-CAM's gap can be far too wide: by 1 to 3 eV in the monoxides from MnO to NiO (Liu et al., 2020, J. Phys.: Condens. Matter 32, 015502). In our tests it is 0.7 eV too wide in TiO₂, whose shell is empty, and in LiCoO₂, whose cobalt has no moment, it is 6.5 eV where HSE06 gives 4.2.", "A carrier is widely spread in the hybrid. In so small a cell its exchange with itself and the size correction then make its level too deep, so that isn't settled.", "A charge of −3 isn't counted, since its last carriers are probably the band's own, which only so small a cell holds near the defect.", "As the Fermi level rises through the gap, the defect's charge seems to go from +1 to 0, then −3. (+1/0) lies 0.19 eV above the valence-band top and 0.36 eV below the conduction-band bottom. (0/−3) isn't settled, and came out 0.50 eV above the valence-band top and 0.06 eV below the conduction-band bottom. It takes more than one electron at once (negative U), and there the charge −1 lies at most 0.06 eV higher (as 0 with a free electron) and −2 lies at most 0.12 eV higher (as 0 with free electrons).", "At a charge of +1, it has 1 P at 1.63 Å and 3 Rh at 2.53 to 2.58 Å, where P had 1 P at 2.22 Å and 3 Rh at 2.41 Å, and lies 0.4 Å off the site. At a charge of 0, with one unpaired electron and 39% of the atoms' spin on one Rh, it has 1 P at 1.60 Å and 2 Rh at 2.46 to 2.61 Å, where P had 1 P at 2.22 Å and 3 Rh at 2.41 Å (of which 1 Rh is now 2.72 Å away), and lies 0.5 Å off the site. At a charge of −3, it has 1 P at 1.58 Å and 2 Rh at 2.45 Å, where P had 1 P at 2.22 Å and 3 Rh at 2.41 Å (of which 1 Rh is now 2.87 Å away), and lies 0.5 Å off the site.", "Where a closed shell's last filled and first empty orbitals lay close in energy and were at least partly localised, our DFT code relaxed it in r²SCAN both without spin and as a triplet. For the charge of −3, where they lay 0.26 eV apart, the triplet puts an electron into the conduction band, and so isn't counted as a state of the defect; its total energy is 0.15 eV higher than the closed shell's. Our DFT code then ran DD-RSH-CAM on both spins, each held at its own structure in r²SCAN. In DD-RSH-CAM the triplet at −3 puts a carrier into a band. At the closed shell's structure instead, the triplet puts a carrier into a band. No state with opposed spins and no net moment was sought.", "At a charge of +1, DD-RSH-CAM leaves a force of 1.0 eV/Å, net of any in the perfect cell, on an atom, so that state might gain up to some tenths of an eV by relaxing. At a charge of −3 a carrier has a wide orbital, which in so small a cell gains up to 0.10 eV too much by exchange with itself, so it may be bound that much less.", "That near the conduction-band bottom, and at so high a charge, (0/−3) may not lie in the gap at all, given the error of the correction for the cell's size. At a charge of −1 the extra electrons spread widely from each of the search's usual starting structures that settled in PBEsol, whose conduction band lies too low. So four distorted starting structures were relaxed again at a k-point where that band lies 0.10 eV higher. None gave a settled structure with those electrons localised in the gap. A DX centre isn't ruled out.", "The remaining notes are on the crystal's structure and ground state.", "In r²SCAN, a gap as narrow as this crystal's is often half the real one, or less."]}, "run_times": {"this_property": ["Our DFT code, r²SCAN DFPT permittivity and Born charges with their ground state (12 atoms, 128 k-points, 520-point k-mesh for the density and further k-points of its own for the field's response): 1.9 min on 16 vCPUs (AMD EPYC).", "Our DFT code, RPA@r²SCAN dielectric matrix at one q-point with its ground state (12 atoms, 4 k-points, 756 empty bands, 150 eV screening cutoff): 14 s on 16 vCPUs (AMD EPYC).", "Our DFT code, DD-RSH-CAM single point (12 atoms, 90 k-points): 87 s on 16 vCPUs (AMD EPYC).", "Our DFT code, DD-RSH-CAM's screened stand-in single point with band energies (12 atoms, 90 k-points, bands at 7 k-points): 2.9 min on 16 vCPUs (AMD EPYC).", "Our DFT code, r²SCAN single point (12 atoms, 48 k-points): 8 s on 4 vCPUs (AMD EPYC).", "Our DFT code, HSE06 single point with band energies (12 atoms, 90 k-points, bands at 7 k-points): 2.0 min on 16 vCPUs (AMD EPYC).", "Our DFT code, r²SCAN single point with band energies (12 atoms, 5×5×5 k-mesh, bands at 4 k-points): 10 s on 4 vCPUs (AMD EPYC).", "Our DFT code, r²SCAN DFPT Γ-point phonons, permittivity and Born charges with their ground state (12 atoms, 128 k-points, 520-point k-mesh for the density and further k-points of its own for the field's response): 2.2 min on 16 vCPUs (AMD EPYC).", "pydefect, finite-size charge corrections, 27 runs: 2 to 5 s each on 4 vCPUs, summing to 77 s.", "Our DFT code, r²SCAN relaxation of a supercell's atoms, to compare its spins, 4 runs (72 atoms, 1 k-point): from 58 s (2 steps) to 12 min (spin-polarised, 4 steps) on 4 vCPUs (Intel Xeon), summing to 18 min.", "Our DFT code, DD-RSH-CAM single point of a supercell, to compare its spins, 3 runs (72 atoms, 1 k-point): from 2.8 min to 12 min (spin-polarised) on 4 vCPUs (Intel Xeon), summing to 25 min.", "Our DFT code, DD-RSH-CAM single point of the perfect supercell for the step to the valence-band top (72 atoms, 1 k-point): 32 s on 16 vCPUs (Intel Xeon).", "Our DFT code, DD-RSH-CAM single point with band edges for the step to the valence-band top (12 atoms, 125 k-points): 2.4 min on 16 vCPUs (Intel Xeon).", "Its runs, timed or not, include those on the perfect crystal, and the semilocal search for the defect's structures."]}}